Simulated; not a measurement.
{"formula": "Tb2HfS5", "space_group": "Pnma", "property": "electric field gradients and quadrupole couplings", "method": {"name": "r²SCAN", "program": "our DFT code", "known_error": "In our tests on 74 crystals, 83 quadrupole couplings of various elements lay typically 10% from the measured ones, and within 25% four times in five, though small ones can be far off."}, "notes": ["The gradients are for atoms at rest. Vzz is the tensor's principal value of largest size. A coupling is the size of eQVzz/h, for the isotope's tabulated quadrupole moment Q (Stone, IAEA, INDC(NDS)-0833, 2021). A site's number counts its element's sites in the structure's order.", "Spin–orbit coupling is left out, which can move the gradients at and beside Hf. In our tests it moved some heavy elements' by next to nothing, and Bi's in Bi₂Se₃ by over half.", "Any hyperfine field from the 4f moments of Tb is left out.", "The remaining notes are on the crystal's structure and ground state.", "Tb is calculated as trivalent, with its 4f electrons held in the core, so their moment and levels are left out. Its PAW file is pslibrary's, regenerated with an added f projector that was set by agreement with VASP.", "The gap in r²SCAN is typically 20 to 30% too narrow, by our tests.", "The ground state's values with spin–orbit coupling are our DFT code's without it, plus the changes that VASP finds in r²SCAN, since our DFT code can't add it with our PAW files that hold 4f electrons in the core."], "caution": "Some of these results are doubtful; see the notes after them.", "structure": {"cell": {"a": 11.539, "b": 7.754, "c": 7.263}, "sites": [["Tb", "8d", 0.1783, 0.0024, 0.0235], ["Hf", "4c", 0.4944, 0.25, 0.0748], ["S", "4c", 0.207, 0.25, 0.312], ["S", "4c", 0.3186, 0.25, 0.8339], ["S", "4c", 0.4963, 0.25, 0.4466], ["S", "8d", 0.0925, 0.0357, 0.6609]], "relaxed_in": "r²SCAN", "starting_structure": "a calculated one from the Materials Project"}, "values": {"sites": {"Tb": {"Vzz_1e21_V_per_m2": null}, "Hf": {"Vzz_1e21_V_per_m2": -11.2, "asymmetry": 0.71, "isotope": "177Hf", "quadrupole_coupling_size_MHz": 913, "highest_NQR_line_MHz": 185}, "S1": {"Vzz_1e21_V_per_m2": 1.96, "asymmetry": 0.39, "Vzz_axis": "along b", "isotope": "33S", "quadrupole_coupling_size_MHz": 3.29, "highest_NQR_line_MHz": 1.69}, "S2": {"Vzz_1e21_V_per_m2": 1.22, "asymmetry": 0.94, "Vzz_axis": "along c", "isotope": "33S", "quadrupole_coupling_size_MHz": 2.05, "highest_NQR_line_MHz": 1.17}, "S3": {"Vzz_1e21_V_per_m2": 0.74, "asymmetry": 0.74, "Vzz_axis": "at 60° to its shortest bond (to Hf)", "isotope": "33S", "quadrupole_coupling_size_MHz": 1.25, "highest_NQR_line_MHz": 0.679}, "S4": {"Vzz_1e21_V_per_m2": 2.43, "asymmetry": 0.6, "Vzz_axis": "at 86° to its shortest bond (to Hf)", "isotope": "33S", "quadrupole_coupling_size_MHz": 4.07, "highest_NQR_line_MHz": 2.15}}}, "ground_state": {"method": "r²SCAN", "program": "our DFT code", "energy_above_hull_meV_per_atom": 0, "magnetic_order_without_4f_moments": "none"}, "notes_on_the_results": {"notes": ["In 10²¹ V/m², Vzz comes out as +7.47 (asymmetry 0.62) at Tb. That isn't given as a value, since the 4f electrons are frozen as a round shell, which leaves out their own gradient.", "By Löwdin's projections, S1's p orbital along the axis of Vzz holds 1.56 electrons, and the two across it 1.59 each on average; S2's p orbital along the axis of Vzz holds 1.58 electrons, and the two across it 1.60 each on average; S4's p orbital along the axis of Vzz holds 1.55 electrons, and the two across it 1.58 each on average. These counts move charge from anions to cations, so they compare only between sites with like neighbours, and to about 0.03 electron. In our tests an imbalance of under 0.2 electron followed the gradient poorly.", "Where the asymmetry is near 1, Vzz's sign and axis say little."]}, "run_times": {"this_property": ["Our DFT code, r²SCAN single point with electric field gradients (32 atoms, 72 k-points): 21 s on 16 vCPUs (AMD EPYC).", "Our DFT code, r²SCAN single point (32 atoms, 72 k-points): 33 s on 16 vCPUs (AMD EPYC).", "Together these used 14 vCPU-minutes."]}}